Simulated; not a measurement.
{"formula": "SmCuAl", "space_group": "P-62m", "property": "plasma frequency and Fermi velocity", "method": {"name": "r²SCAN", "program": "Our DFT code and BoltzTraP2 26.3.1", "known_error": "In our tests on 28 metals, its plasma frequencies missed the measured ones by 13% in the median and were mostly too high, most of all in the magnets Fe and FeSn, at 1.7 and 2.6 times the measured."}, "notes": ["BoltzTraP2 interpolated the bands from 629 irreducible k-points. The sums over the Fermi surface are at 300 K, without spin–orbit coupling. The plasma frequency is Drude's, unscreened. All electrons are taken to have one mean free path λ, which isn't calculated. Correlations that make electrons heavier are left out.", "The remaining notes are on the crystal's structure and ground state.", "Sm is calculated as trivalent, with its 4f electrons held in the core, so their moment and levels are left out. Its PAW file is pslibrary's, regenerated with an added f projector that was set by agreement with VASP."], "caution": "The crystal's structure or ground state is in some doubt; see the notes after the results.", "values": {"plasma_frequency_eV": 3.03, "rms_fermi_velocity_1e5_m_per_s": 3.21, "resistivity_times_mean_free_path_1e-16_ohm_m2": 19.2, "lowest_plasma_frequency_eV": 2.67, "highest_plasma_frequency_eV": 3.65, "resistivity_times_mean_free_path_along_best_axis_1e-16_ohm_m2": 13.2, "resistivity_times_mean_free_path_along_worst_axis_1e-16_ohm_m2": 24.7}, "structure": {"cell": {"a": 7.132, "c": 4.044}, "sites": [["Sm", "3f", 0.416, 0, 0], ["Cu", "1a", 0, 0, 0], ["Cu", "2d", "1/3", "2/3", 0.5], ["Al", "3g", 0.7706, 0, 0.5]], "relaxed_in": "r²SCAN", "starting_structure": "a calculated one from the Materials Project"}, "ground_state": {"method": "r²SCAN", "program": "our DFT code", "energy_above_hull_meV_per_atom": 0, "magnetic_order_without_4f_moments": "none"}, "notes_on_the_results": {"notes": ["The plasma frequency is 2.67 eV in the ab plane and 3.65 along c, with a root mean square of 3.03. On their own k-mesh, these sums have 0.67 states per eV and atom at the Fermi level.", "The resistivity times λ is 24.7 × 10⁻¹⁶ Ω m² in the ab plane and 13.2 along c, with a harmonic mean of 19.2.", "The remaining notes are on the crystal's structure and ground state.", "Learned potentials relaxed some other structures of this formula and put them higher, and DFT didn't calculate them, so one may still be lower."]}, "run_times": {"this_property": ["Our DFT code, r²SCAN single point with band energies, 2 runs (9 atoms, 360 k-points): 22 s (bands at 56 k-points) and 32 s (bands at 108 k-points) on 4 vCPUs (AMD EPYC).", "Our DFT code, r²SCAN single point with band energies, 5 runs (9 atoms, 360 k-points): from 16 s (bands at 252 k-points) to 25 s (bands at 629 k-points) on 16 vCPUs (AMD EPYC), summing to 97 s.", "BoltzTraP2, band interpolation and Boltzmann transport, 4 runs (9 atoms, 6 bands): from 3 s (56 irreducible k-points) to 6 s (629 irreducible k-points) on 4 vCPUs (Intel Xeon), summing to 16 s.", "Together these used 31 vCPU-minutes."]}}